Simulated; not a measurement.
{"material": "amorphous SiO₂/largely crystalline HfO₂ with an oxide layer of 75% Gd and 25% Ra", "family": "dipole layers between amorphous silica and largely crystalline hafnia", "design": {"dopant": "Gd", "codopant": "Ra", "share": 25}, "added_cations_1e14_per_cm2": {"Gd": 5.44, "Ra": 1.81}, "method": "Learned potentials made this structure. NEP89 quenched the two films, and PET-MAD relaxed them, and then, with every mass set to 25 u, melted the middle of the stack at 5000 K, held it at 3200 K for 4.5 ps, cooled it to 1400 K in 9 ps and then to 100 K, and relaxed it. r²SCAN in VASP at 420 eV (PAW, Γ point, dipole correction) then relaxed it for up to 12 steps, towards 0.12 eV/Å. Atoms tagged 0 stayed where the potentials put them, and those tagged 2 moved as one body. A threshold shift is the vacuum step of a blank, which is the same stack with a layer of HfO₂, less this stack's. The learned potential is poor for open 4f shells, so it melted Y in place of Gd, and only the DFT relaxation tells the two apart. There Gd is trivalent, with its 4f electrons held in the core, so their levels are left out of the gap. Our DFT code has no PAW file of Eu, Gd or Yb with 4f in the core, so VASP calculated these cells. The undoped ones are our DFT code's.", "check_against_measurements": "This method missed its check: for six elements, differences between mean shifts were 0.32 V off, where 0.25 was allowed and predicting no change gives 0.44. That supports a large change's direction, and not its size. The other quantities are unchecked. Measured with Gd alone, in other stacks: about −0.35 V from a cap of unknown dose, though +0.11 V without the gate's silicon overlayer (Caraveo-Frescas et al., Applied Physics Letters, 2012). No measured shift was compared for Ra.", "limits": "There is no silicon channel, gate metal or fixed charge, and the layer was put at the interface by hand. The potentials have no explicit long-range electrostatics. PET-MAD's energies favour large dipoles more than r²SCAN's do, so it probably exaggerates differences between layers. The slab's free faces can set its gap. The melt's height is fixed by an assumed volume for each oxide, which the added thickness mostly repeats.", "note": "This is one small glass. Its step scatters from glass to glass by 0.6 to 1.2 V, depending on the layer, so only the mean of many is a prediction. A state's shares are of its weight inside VASP's PAW spheres, and another division would give other shares.", "zero_of_the_shifts": "The blank only adds HfO₂ to HfO₂, which should shift nothing, yet its vacuum step lies 0.26 ± 0.05 V from that of the stack with no layer, for an unknown cause. So the zero of these shifts is unsure by about that much, and those from the blank were mostly more negative than the measured ones.", "threshold_shift_of_all_cells_V": {"mean": -0.665, "standard_error": 0.073, "cells": 128, "mean_from_the_stack_with_no_layer": -0.4}, "r2SCAN": {"vacuum_step_hafnia_less_silica_eV": -0.125, "slab_gap_eV": 4.103, "highest_filled_state_shares": {"O": 0.94, "Si": 0.0, "Hf": 0.05, "Ra": 0.0, "Gd": 0.01}, "lowest_empty_state_shares": {"O": 0.5, "Si": 0.34, "Hf": 0.03, "Ra": 0.02, "Gd": 0.11}, "threshold_shift_V": -0.882, "largest_force_left_eV_per_angstrom": 0.196, "dopants": {"Gd": {"effective_coordination_number": 4.91, "oxygen_bond_angstrom": 2.258, "share_of_its_oxygens_on_Si": 0.63, "share_of_its_oxygens_on_Hf": 0.26}, "Ra": {"effective_coordination_number": 4.74, "oxygen_bond_angstrom": 2.751, "share_of_its_oxygens_on_Si": 0.33, "share_of_its_oxygens_on_Hf": 0.78}}, "Si_O_Si_bridges": 42, "oxygens_on_one_Si": 12, "O_O_bonds": 0}, "structure_from_the_learned_potentials": {"cell_angstrom": [10.5, 10.5, 30.0], "elements": "O Si O Si O O O O O O Si O Si O O O O Si O Si O O O Si O O Si O O O O Si Si Si O O Si O Si O O O O O O O Si Si Si O Si O Si Si O Si O O O O Si O Si Si O O O O O O Si O O Hf O O Hf Hf Hf Hf O Hf O O Hf O Hf Hf Hf Hf O Hf O O O Hf O O Hf Hf O O O O O O O O O O O Hf Hf O O O O O Hf O Hf Hf O Hf Hf O O O Hf O O O O O O O Hf O O O O O O O O O Ra O O O O Gd O Gd Gd O Gd Gd O Gd Ra O O", "tags": "0111001110100100101001000110011000001110001100011101000001111011111110112112122221121222211112211221122221221212112122212112111222211211111212111111111111111111111", "positions_angstrom": [[3.092, 1.121, 7.816], [1.04, 9.17, 10.771], [5.26, 5.892, 10.158], [6.247, 0.061, 10.69], [2.183, 6.984, 6.025], [3.866, 6.94, 8.066], [1.893, 2.145, 9.88], [0.081, 7.849, 10.448], [2.899, 1.067, 12.117], [9.058, 6.115, 8.734], [3.56, 10.078, 12.084], [5.565, 9.463, 7.658], [1.804, 0.98, 8.782], [2.358, 8.937, 11.709], [3.583, 2.873, 6.002], [0.832, 9.074, 6.664], [0.972, 8.022, 17.441], [8.568, 6.41, 7.224], [1.66, 10.031, 9.559], [7.041, 9.083, 8.219], [3.903, 4.361, 8.299], [1.927, 5.385, 17.035], [1.005, 6.893, 8.337], [4.42, 4.039, 6.785], [9.868, 6.897, 6.334], [6.21, 7.526, 12.251], [7.448, 0.625, 13.612], [9.535, 0.22, 5.655], [8.294, 2.97, 8.285], [0.553, 2.119, 12.105], [4.688, 10.245, 10.88], [8.001, 0.454, 6.188], [0.483, 0.132, 6.39], [3.167, 1.306, 6.211], [6.786, 10.088, 5.45], [8.024, 4.979, 6.601], [2.595, 5.36, 11.767], [8.056, 3.654, 10.695], [9.885, 1.06, 11.828], [7.524, 7.674, 7.466], [7.779, 2.079, 6.01], [0.487, 0.898, 7.837], [6.98, 9.276, 9.849], [10.463, 5.131, 10.504], [7.997, 10.326, 7.717], [5.934, 3.531, 6.992], [3.774, 6.914, 6.421], [8.021, 2.358, 9.776], [2.045, 2.295, 11.496], [4.078, 9.488, 13.458], [7.532, 3.424, 6.933], [1.551, 6.057, 12.75], [3.947, 5.738, 9.172], [5.308, 9.598, 6.061], [4.627, 8.132, 5.71], [0.841, 7.464, 6.813], [4.285, 0.281, 5.643], [6.634, 1.459, 9.946], [6.992, 10.433, 12.138], [10.406, 10.01, 11.618], [1.84, 6.945, 16.579], [4.343, 5.45, 5.957], [10.466, 6.437, 9.515], [5.597, 6.075, 11.813], [9.156, 1.361, 10.405], [8.234, 6.267, 11.045], [2.639, 3.729, 11.881], [2.641, 5.752, 10.171], [1.224, 7.209, 15.085], [1.712, 0.873, 5.579], [8.961, 4.874, 11.264], [9.186, 4.525, 12.818], [3.753, 3.12, 22.543], [6.664, 8.21, 18.889], [0.054, 2.989, 18.795], [8.954, 8.366, 24.498], [1.421, 8.601, 19.288], [10.251, 3.115, 24.126], [2.339, 8.368, 23.025], [5.003, 3.116, 24.127], [6.474, 10.116, 22.735], [8.653, 5.263, 17.072], [8.902, 7.702, 13.554], [9.003, 6.615, 22.54], [9.016, 10.152, 20.345], [8.954, 1.368, 24.497], [10.25, 6.615, 24.125], [10.252, 10.114, 24.126], [7.588, 1.366, 23.022], [1.307, 4.761, 19.015], [2.688, 8.434, 20.949], [3.973, 3.134, 20.345], [5.109, 4.841, 20.926], [9.003, 10.114, 22.54], [3.705, 8.368, 24.501], [6.456, 4.866, 19.459], [2.538, 3.029, 18.9], [3.704, 4.872, 24.502], [2.338, 4.869, 23.026], [3.84, 6.588, 20.462], [7.967, 3.616, 18.687], [0.895, 4.866, 24.548], [3.704, 1.369, 24.5], [8.954, 4.867, 24.498], [1.226, 6.618, 22.737], [10.317, 8.224, 20.384], [9.004, 3.116, 22.539], [6.147, 8.365, 24.546], [7.823, 9.87, 18.628], [6.476, 3.115, 22.737], [5.132, 6.62, 14.7], [5.002, 10.115, 24.127], [1.255, 1.42, 19.37], [5.034, 1.345, 20.02], [6.146, 1.365, 24.548], [7.752, 6.464, 18.89], [1.225, 3.116, 22.738], [1.225, 10.118, 22.738], [7.589, 4.866, 23.022], [7.9, 1.365, 20.771], [2.338, 1.367, 23.026], [9.266, 6.457, 20.368], [3.32, 7.537, 16.342], [7.588, 8.366, 23.023], [3.973, 10.259, 20.488], [10.436, 4.803, 20.683], [2.598, 1.431, 20.946], [3.753, 10.117, 22.542], [5.002, 6.615, 24.126], [6.474, 6.615, 22.735], [3.754, 6.618, 22.542], [0.047, 10.275, 18.804], [7.422, 9.971, 14.717], [0.896, 8.366, 24.55], [5.206, 6.443, 18.924], [10.377, 1.356, 20.782], [9.192, 3.082, 20.382], [2.62, 4.836, 20.784], [7.879, 4.833, 20.945], [0.896, 1.365, 24.55], [2.294, 6.708, 19.196], [6.146, 4.864, 24.548], [5.083, 8.683, 20.021], [2.627, 10.266, 18.962], [6.252, 7.991, 16.945], [8.998, 1.031, 13.177], [9.669, 9.363, 16.285], [6.307, 4.865, 12.584], [9.315, 4.369, 15.47], [7.822, 8.357, 20.816], [6.75, 4.794, 16.371], [8.255, 8.209, 11.644], [6.742, 1.952, 14.131], [10.181, 6.018, 14.128], [6.922, 7.797, 14.745], [3.991, 6.038, 12.341], [7.405, 4.0, 14.172], [3.276, 7.504, 13.975], [5.116, 3.636, 18.645], [4.901, 6.091, 16.733], [6.43, 1.642, 17.699], [8.719, 6.944, 16.026], [10.108, 5.829, 18.462]]}, "structure_after_r2SCAN": {"cell_angstrom": [10.5, 10.5, 30.0], "elements": "O Si O Si O O O O O O Si O Si O O O O Si O Si O O O Si O O Si O O O O Si Si Si O O Si O Si O O O O O O O Si Si Si O Si O Si Si O Si O O O O Si O Si Si O O O O O O Si O O Hf O O Hf Hf Hf Hf O Hf O O Hf O Hf Hf Hf Hf O Hf O O O Hf O O Hf Hf O O O O O O O O O O O Hf Hf O O O O O Hf O Hf Hf O Hf Hf O O O Hf O O O O O O O Hf O O O O O O O O O Ra O O O O Gd O Gd Gd O Gd Gd O Gd Ra O O", "tags": "0111001110100100101001000110011000001110001100011101000001111011111110112112122221121222211112211221122221221212112122212112111222211211111212111111111111111111111", "positions_angstrom": [[3.092, 1.121, 7.816], [1.085, 9.178, 10.77], [5.277, 5.884, 10.115], [6.251, 0.114, 10.68], [2.183, 6.984, 6.025], [3.866, 6.94, 8.066], [1.87, 2.155, 9.868], [0.124, 7.873, 10.439], [2.89, 1.098, 12.096], [9.058, 6.115, 8.734], [3.59, 10.129, 12.054], [5.565, 9.463, 7.658], [1.804, 0.98, 8.782], [2.419, 8.958, 11.685], [3.583, 2.873, 6.002], [0.832, 9.074, 6.664], [1.112, 8.251, 17.456], [8.568, 6.41, 7.224], [1.687, 10.028, 9.537], [7.041, 9.083, 8.219], [3.903, 4.361, 8.299], [2.002, 5.609, 17.016], [1.005, 6.893, 8.337], [4.42, 4.039, 6.785], [9.868, 6.897, 6.334], [6.169, 7.554, 12.156], [7.452, 0.692, 13.617], [9.535, 0.22, 5.655], [8.294, 2.97, 8.285], [0.546, 2.16, 12.102], [4.684, 10.303, 10.825], [8.001, 0.454, 6.188], [0.483, 0.132, 6.39], [3.167, 1.306, 6.211], [6.786, 10.088, 5.45], [8.024, 4.979, 6.601], [2.618, 5.379, 11.78], [8.167, 3.66, 10.725], [9.903, 1.072, 11.817], [7.524, 7.674, 7.466], [7.779, 2.079, 6.01], [0.487, 0.898, 7.837], [6.978, 9.33, 9.84], [10.502, 5.145, 10.512], [7.997, 10.326, 7.717], [5.934, 3.531, 6.992], [3.774, 6.914, 6.421], [8.054, 2.381, 9.79], [2.035, 2.325, 11.483], [4.136, 9.598, 13.439], [7.532, 3.424, 6.933], [1.6, 6.095, 12.772], [3.947, 5.738, 9.172], [5.308, 9.598, 6.061], [4.627, 8.132, 5.71], [0.841, 7.464, 6.813], [4.285, 0.281, 5.643], [6.649, 1.515, 9.945], [6.944, 10.515, 12.152], [10.477, 10.042, 11.623], [1.941, 7.181, 16.564], [4.343, 5.45, 5.957], [10.461, 6.453, 9.532], [5.617, 6.077, 11.765], [9.17, 1.338, 10.386], [8.309, 6.311, 11.02], [2.649, 3.747, 11.868], [2.656, 5.772, 10.18], [1.33, 7.456, 15.068], [1.712, 0.873, 5.579], [9.012, 4.915, 11.313], [9.219, 4.624, 12.878], [3.918, 3.296, 22.552], [6.811, 8.387, 18.93], [0.176, 3.17, 18.821], [9.118, 8.542, 24.507], [1.552, 8.783, 19.302], [10.415, 3.291, 24.135], [2.504, 8.544, 23.034], [5.167, 3.292, 24.137], [6.639, 10.292, 22.745], [8.76, 5.412, 17.152], [8.896, 7.673, 13.591], [9.167, 6.791, 22.549], [9.16, 10.325, 20.347], [9.118, 1.544, 24.507], [10.415, 6.791, 24.135], [10.416, 10.29, 24.136], [7.752, 1.542, 23.031], [1.42, 4.948, 19.046], [2.849, 8.599, 20.949], [4.101, 3.321, 20.348], [5.243, 4.991, 20.977], [9.167, 10.29, 22.55], [3.869, 8.544, 24.51], [6.583, 5.051, 19.524], [2.642, 3.228, 18.928], [3.869, 5.048, 24.511], [2.503, 5.045, 23.035], [3.941, 6.741, 20.499], [8.088, 3.813, 18.737], [1.059, 5.042, 24.557], [3.869, 1.545, 24.51], [9.118, 5.043, 24.508], [1.39, 6.794, 22.746], [10.461, 8.383, 20.394], [9.169, 3.292, 22.549], [6.312, 8.541, 24.555], [8.0, 10.014, 18.638], [6.64, 3.291, 22.746], [5.236, 6.599, 14.746], [5.166, 10.291, 24.136], [1.378, 1.604, 19.41], [5.139, 1.572, 20.046], [6.311, 1.541, 24.558], [7.879, 6.628, 18.945], [1.389, 3.292, 22.748], [1.39, 10.294, 22.747], [7.753, 5.042, 23.032], [8.047, 1.542, 20.762], [2.502, 1.543, 23.035], [9.399, 6.634, 20.394], [3.452, 7.706, 16.32], [7.752, 8.542, 23.032], [4.098, 10.47, 20.507], [10.584, 4.984, 20.705], [2.728, 1.627, 20.967], [3.918, 10.293, 22.551], [5.166, 6.791, 24.135], [6.639, 6.791, 22.744], [3.918, 6.794, 22.551], [0.192, 10.453, 18.856], [7.462, 10.058, 14.741], [1.06, 8.542, 24.559], [5.351, 6.653, 19.043], [10.51, 1.549, 20.806], [9.325, 3.263, 20.4], [2.751, 5.03, 20.8], [8.03, 5.009, 20.977], [1.06, 1.541, 24.559], [2.443, 6.875, 19.192], [6.311, 5.04, 24.557], [5.264, 8.999, 19.985], [2.741, 10.451, 19.004], [6.299, 8.099, 17.038], [9.011, 1.024, 13.154], [9.823, 9.636, 16.252], [6.369, 4.866, 12.478], [9.388, 4.474, 15.56], [7.972, 8.53, 20.84], [6.867, 5.028, 16.421], [8.232, 8.252, 11.705], [6.801, 2.06, 14.11], [10.281, 6.106, 14.244], [7.015, 7.856, 14.953], [4.036, 6.004, 12.337], [7.4, 4.153, 14.237], [3.407, 7.57, 13.957], [5.209, 3.897, 18.644], [4.894, 6.125, 16.858], [6.565, 1.788, 17.8], [8.891, 7.099, 16.137], [10.23, 5.997, 18.51]]}, "run_times": ["melt and quench of 2 cells with the learned potential PET-MAD, 64 runs (163 atoms): 2,218 to 5,334 s each on 4 vCPUs (AMD EPYC, Intel Xeon).", "r²SCAN relaxation in VASP, 128 runs (163 atoms): 1,166 to 4,806 s each on 16 vCPUs (AMD EPYC, Intel Xeon).", "HSE06 single point in VASP, 4 runs (163 atoms): 1,309 to 2,585 s each on 16 vCPUs (AMD EPYC, Intel Xeon)."]}